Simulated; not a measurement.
{"property": "adsorption energy beyond DFT", "adsorbate": "SiCl4", "adsorbate_name": "silicon tetrachloride", "adsorbate_formula": "Cl4Si", "surface": "a free monolayer of WS₂", "series": ["Adsorption of the chlorosilanes on a free monolayer of WS₂, changing the number of Cl", "Adsorption of the methylchlorosilanes on a free monolayer of WS₂, changing the number of Cl", "Adsorption of the compounds SiX4 on a free monolayer of WS₂, changing the ligands", "Adsorption of the compounds MCl4 on a free monolayer of WS₂, changing the central atom M", "Adsorption of SiCl4 on layered materials, changing the material"], "definition": "The energy of the slab with one adsorbate, less those of the relaxed clean slab and the free adsorbate, so that a negative one means binding. It has no zero-point, thermal or spin–orbit term.", "slab": "The sheet has the bulk crystal's lattice, and one atom is held so that it can't drift. Its cell has 32 S and 16 W, and one adsorbate on one side, which is 0.72 per nm².", "structures": "A value beyond DFT is from single points on r²SCAN+rVV10's lattice and structures, and not at its own minimum. The structure with the adsorbate is the lowest found in which it stays whole, from poses that learned potentials proposed. No atom of it is within bonding distance of the surface, and it has no ordinary hydrogen bond.", "methods": {"RPA": "Exact exchange and the RPA's correlation on PBEsol's orbitals, with PAW, cutoffs of 570 eV for the orbitals and 200 eV for the response, and the DFT code's own corrections for that cutoff and for the mesh. It takes the whole slab, without spin, in a cell 20 Å high, with the k-point (0.5, 0.5), and the free adsorbate in a box. rSE adds renormalised single excitations.", "the functionals": "Plane-wave PAW DFT, with a dipole correction and Gaussian smearing of 0.01 eV, extrapolated to none. r²SCAN+rVV10 relaxed the slabs at a cutoff of 570 eV with a shifted 2×2 mesh. rev-vdW-DF2, RPBE-D3, HSE06-D3 and ωB97M-V are self-consistent single points on those structures, at 510 eV (570 for ωB97M-V). D3 is the dftd3 library's, with zero damping for RPBE and Becke–Johnson damping for HSE06. The free adsorbate is in a box, at Γ. The DFT code's cutoffs are the middle of a smooth edge, and its single points have its search for lower electronic states. The slab's runs have no spin, and that with the adsorbate was tested for a magnetic state."}, "known_errors": {"beyond DFT": "This sort of face and adsorbate is unchecked against measurements. In 76 adsorptions on covalent faces, mostly weak ones (with a median of 0.4 eV), correcting a cluster to CCSD(T) moved RPA+rSE by 0.03 eV (6%) on average, and the RPA alone lay 0.09 eV (17%) from the result. In tests of convergence alone, a finer mesh or a higher response cutoff moved the RPA by 0.01 eV (1%) on average.", "the functionals": "Against 9 measured energies of hydrocarbons, N₂ and CO on graphite or graphene, r²SCAN+rVV10 passed our check. It missed them by 0.01 eV on average (3% of their mean), and changes between like cases by 0.02 eV (7%). The other methods' errors in the energies were 6% in rev-vdW-DF2 and 6% in RPBE-D3. None of those adsorbates had Cl or Si, so this case counts as unchecked. In 76 adsorptions of molecules on silicon and, less often, its oxide and nitride, mostly weak ones, the mean differences from our values corrected to CCSD(T) were 8% (0.05 eV) for r²SCAN+rVV10, 10% for rev-vdW-DF2, 12% for ωB97M-V, 15% for RPBE-D3 and 17% for HSE06-D3. In 70 random cases, two searches that were at least as thorough as this one differed by over 0.05 eV in five (by up to 1.2 eV, or about 50%), and in a sixth only one of them found a minimum with the molecule whole. So a lower structure is missed in a few per cent or more. In 25 cases, 1.3 to 2 times the area moved the energy by 0.02 eV on average (1%), and 0.19 at most. In 27 cases on nine crystalline faces, a slab half as thick again moved it by 0.01 eV on average (1%) and 0.08 at most, but on rutile TiO₂(110) the thickness moved it by up to 0.3 eV (12%)."}, "adsorption_energy_eV": {"RPA+rSE": -0.38, "RPA": -0.34, "r²SCAN+rVV10": -0.38, "rev-vdW-DF2": -0.37, "RPBE-D3": -0.44, "HSE06-D3": -0.65, "ωB97M-V": -0.48}, "agreement": "All the methods agree on the sign.", "parts_of_RPA+rSE_eV": {"without_correlation": 0.35, "RPA_correlation": -0.69, "single_excitations": -0.04}, "structure": {"about": "In Å, from the slab's nearest atom, with z along the outward normal.", "cell_ang": [[12.682, 0.0, 0.0], [-6.341, 10.983, 0.0], [0.0, 0.0, 24.0]], "adsorbate": ["Si 3.11 1.80 3.95", "Cl 3.09 1.79 5.97", "Cl 1.46 0.85 3.26", "Cl 3.12 3.71 3.29", "Cl 4.77 0.85 3.29"], "nearest_atoms_of_the_slab": ["S 0.00 0.00 0.00", "S 3.17 5.49 0.00", "S 6.34 0.00 0.00", "S 3.17 0.00 0.00", "S 1.58 2.75 0.00", "S 4.76 2.75 0.00", "W 1.59 0.92 -1.56", "W 3.17 3.66 -1.56", "W 4.76 0.92 -1.56", "S -1.58 2.75 0.00"]}, "run_times": ["the RPA on PBEsol's orbitals, in the DFT code, 2 runs (48 to 53 atoms): 47 to 52 s each on one H200.", "the RPA on PBEsol's orbitals, for the free adsorbate, in the DFT code (5 atoms): 21 s on one H100."]}